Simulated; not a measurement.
{"formula": "K4RhIr3S8", "space_group": "R-3m", "property": "electric field gradients and quadrupole couplings", "method": {"name": "r²SCAN", "program": "dft", "known_error": "These runs use's own PAW data, which differ from the ground state's."}, "notes": ["The gradients are for atoms at rest. Vzz is the tensor's principal value of largest size. A coupling is the size of eQVzz/h, for the isotope's tabulated quadrupole moment Q (Stone, IAEA, INDC(NDS)-0833, 2021). A site's number counts its element's sites in the structure's order.", "Spin–orbit coupling is left out, which can move the gradients at and beside Ir. In our tests it moved some heavy elements' by next to nothing, and Bi's in Bi₂Se₃ by over half.", "The remaining notes are on the crystal's structure and ground state.", "The gap in r²SCAN is typically 20 to 30% too narrow, by our tests."], "values": {"sites": {"K1": {"Vzz_1e21_V_per_m2": -2.28, "asymmetry": 0.0, "isotope": "39K", "quadrupole_coupling_size_MHz": 3.33, "highest_NQR_line_MHz": 1.66}, "K2": {"Vzz_1e21_V_per_m2": -2.15, "asymmetry": 0.0, "isotope": "39K", "quadrupole_coupling_size_MHz": 3.14, "highest_NQR_line_MHz": 1.57}, "Rh": {"Vzz_1e21_V_per_m2": 2.76, "asymmetry": 0.0}, "Ir": {"Vzz_1e21_V_per_m2": 10.0, "asymmetry": 0.18, "Vzz_axis": "along c", "isotope": "191Ir", "quadrupole_coupling_size_MHz": 198, "highest_NQR_line_MHz": 99.5}, "S1": {"Vzz_1e21_V_per_m2": -6.74, "asymmetry": 0.0, "isotope": "33S", "quadrupole_coupling_size_MHz": 11.3, "highest_NQR_line_MHz": 5.65}, "S2": {"Vzz_1e21_V_per_m2": -6.14, "asymmetry": 0.22, "isotope": "33S", "quadrupole_coupling_size_MHz": 10.3, "highest_NQR_line_MHz": 5.19}}}, "structure": {"cell": {"a": 7.403, "c": 20.194}, "sites": [["K", "3a", 0, 0, 0], ["K", "9e", 0.5, 0, 0], ["Rh", "3b", 0, 0, 0.5], ["Ir", "9d", 0.5, 0, 0.5], ["S", "6c", 0, 0, 0.2222], ["S", "18h", 0.1663, 0.8337, 0.1108]], "relaxed_in": "r²SCAN", "starting_structure": "a calculated one from the Alexandria database"}, "ground_state": {"method": "r²SCAN", "program": "dft", "energy_above_hull_meV_per_atom": 0, "magnetic_order": "none"}, "notes_on_the_results": {"notes": ["By Löwdin's projections in the DFT code, Ir's d orbitals hold 7.85 electrons, and dxy + dx²−y² − (dxz + dyz)/2 − dz² is −0.17, with z along the axis of Vzz. These counts move charge from anions to cations, so they compare only between sites with like neighbours, and to about 0.03 electron. A positive imbalance makes Vzz more positive, but uneven p orbitals, which aren't counted, often outweigh it.", "The gradient at Ir is less sure than the known error says."]}, "run_times": {"this_property": ["r²SCAN single point with electric field gradients (16 atoms, 5×5×5 k-mesh): 26 s on 4 vCPUs (Intel Xeon).", "r²SCAN single point (16 atoms, 5×5×5 k-mesh): 44 s on 4 vCPUs (Intel Xeon).", "Together these used 4.7 vCPU-minutes."]}}